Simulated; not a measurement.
{"formula": "LiBH4·H2O", "space_group": "P2_1/c", "property": "surface energy and band edges", "of": {"face": "(1 0 0)", "termination": "H, with H at 0.34 Å and H at 0.44 Å beneath it as cut"}, "method": {"name": "r²SCAN+rVV10 on a slab, with HSE06 for the band edges that are marked so", "program": "dft", "known_error": "In our tests on ten faces, ionisation energies were on average 0.4 eV off in HSE06 and 0.8 in r²SCAN, and up to 1.1 and 1.7 too low (MgO), and seven faces' affinities 0.3 and 0.4 eV off on average, and up to 0.9 and 1.2; the surface energy is untested."}, "notes": ["Layers, chains or molecules can stay where the learned potential left them, with forces under the limit, so the outer atoms' moves are unsure.", "The cut breaks no bond between nearest neighbours.", "The slab is bare and stoichiometric. A learned potential (PET-OMat) chose its cut and starting positions, from which r²SCAN+rVV10 relaxed it, with its middle held. A reconstruction may have been missed.", "The remaining notes are on the crystal's structure and ground state.", "The gap in r²SCAN+rVV10 is typically 20 to 30% too narrow, by our tests."], "caution": "Some of these results are doubtful; see the notes after them.", "values": {"surface_energy_J_per_m2": 0.16, "cleavage_energy_meV_per_A2": 19.9, "ionisation_energy_eV": 7.48, "electron_affinity_eV": 0.49, "ionisation_energy_hse06_eV": 8.07, "electron_affinity_hse06_eV": 0.11, "tensile_surface_stress_averaged_over_directions_N_per_m": 0.1, "outer_atoms_move_out_from_slab_middle_A": {"H": -0.03}}, "structure": {"cell": {"a": 5.96, "b": 6.056, "c": 9.744, "beta": 115.17}, "sites": [["Li", "4e", 0.0025, 0.0701, 0.3623], ["H", "4e", 0.0072, 0.0991, 0.8111], ["H", "4e", 0.2062, 0.2043, 0.1053], ["H", "4e", 0.2689, 0.5805, 0.6267], ["H", "4e", 0.2954, 0.7137, 0.2926], ["H", "4e", 0.3152, 0.0365, 0.3298], ["H", "4e", 0.3774, 0.0979, 0.6239], ["B", "4e", 0.2185, 0.6071, 0.7345], ["O", "4e", 0.2028, 0.139, 0.5804]], "relaxed_in": "r²SCAN+rVV10", "starting_structure": "a calculated one from the Materials Cloud three-dimensional crystals database, as copied in the data set Massive Atomic Diversity", "slab": {"atoms": 144, "thickness_A": 21.6, "surface_cell": {"a": 6.06, "b": 9.74, "gamma": 90.0}}}, "ground_state": {"method": "r²SCAN+rVV10", "program": "dft", "energy_above_hull_meV_per_atom": 86, "magnetic_order": "none"}, "notes_on_the_results": {"notes": ["The gap is wider than any in our tests, so the band edges may be off by more than in those."]}, "run_times": {"this_property": ["The learned potential PET-OMat, first guess at the structure, which DFT may not use (36 atoms): 16 s on 4 vCPUs (AMD EPYC).", "The learned potential PET-OMat, screening and relaxations of candidate slabs, 4 runs: from 3.3 min (at most 128 atoms, 1 face) to 15 min (at most 128 atoms, 11 faces) on 16 vCPUs, summing to 29 min.", "r²SCAN+rVV10 relaxation in a fixed cell, 6 runs (cell with vacuum): from 17 s (72 atoms, 9 k-points, 7 steps) to 47 s (108 atoms, 6 k-points, 8 steps) on 16 vCPUs (AMD EPYC), summing to 2.8 min.", "r²SCAN+rVV10 single point, 12 runs: from 6 s (36 atoms, 60 k-points) to 23 s (108 atoms, 12 k-points, cell with vacuum) on 16 vCPUs (AMD EPYC), summing to 2.8 min.", "r²SCAN+rVV10 single point with band energies, 3 runs (cell with vacuum): from 39 s (144 atoms, 12 k-points, bands at 14 k-points) to 43 s (108 atoms, 12 k-points, bands at 22 k-points) on 16 vCPUs (AMD EPYC), summing to 2.0 min.", "r²SCAN+rVV10 single point with band energies, 2 runs (36 atoms, bands at 1 k-point): 11 s (18 k-points) and 12 s (24 k-points) on 4 vCPUs (AMD EPYC).", "HSE06 single point with band energies (36 atoms, 18 k-points, bands at 1 k-point): 12 s on 16 vCPUs (AMD EPYC).", "HSE06 single point, 3 runs (cell with vacuum): from 30 s to 76 s (both of those: 72 atoms, 6 k-points) on 16 vCPUs, summing to 2.5 min.", "Together these used 11 vCPU-hours.", "These runs were for 3 cuts of its faces together."]}}